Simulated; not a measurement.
{"formula": "Sr2Mg2Sb3", "space_group": "C2/m", "property": "Bader charges", "method": {"name": "r²SCAN+rVV10, with Bader's analysis of the density", "program": "our DFT code", "known_error": "In our tests on over 100 crystals, our DFT code's and VASP's mean charges of an element differed by 0.01 e in the median, and by about 0.3 e at most, in perchlorates, where our DFT code's match a calculation with all the electrons."}, "notes": ["Sites are numbered by element in the order of the structure's list, and are given only where an element's atoms differ by 0.05 e or more.", "A Bader charge is not an oxidation state: in a salt it's usually smaller, and in an alloy it also counts how the atoms share the space.", "Our own script averages the atoms' charges, and gives any maximum of the density on a bond between two like atoms of a non-metal or metalloid to those atoms.", "The values leave out spin–orbit coupling.", "The remaining notes are on the crystal's structure and ground state.", "Without spin–orbit coupling, a narrow gap in r²SCAN+rVV10 of a compound of Sb, Te, Hg or Tl can be too wide as well as too narrow."], "structure": {"cell": {"a": 17.389, "b": 4.718, "c": 13.083, "beta": 125.79}, "sites": [["Sr", "4i", 0.1091, 0, 0.4581], ["Sr", "4i", 0.233, 0, 0.832], ["Mg", "4i", 0.0859, 0, 0.1568], ["Mg", "4i", 0.4582, 0, 0.1834], ["Sb", "4i", 0.1197, 0, 0.9678], ["Sb", "4i", 0.3435, 0, 0.6894], ["Sb", "4i", 0.4179, 0, 0.3719]], "relaxed_in": "r²SCAN+rVV10", "starting_structure": "a calculated one from the Alexandria database"}, "values": {"mean_charges_e": {"Sr": 1.42, "Mg": 1.54, "Sb": -1.97}, "charges_of_unlike_sites_e": {"Sb1": -2.27, "Sb2": -2.19, "Sb3": -1.46}, "mean_basin_volumes_Å3": {"Sr": 21.0, "Mg": 7.8, "Sb": 53.4}}, "ground_state": {"method": "r²SCAN+rVV10", "program": "our DFT code", "energy_above_hull_meV_per_atom": 15, "magnetic_order": "none"}, "run_times": {"this_property": ["Our DFT code, r²SCAN+rVV10 single point with Bader charges (14 atoms, 108 k-points): 18 s on 16 vCPUs (Intel Xeon)."]}}